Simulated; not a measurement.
{"subject": "A step of wet etching: the Si–Si bond of Si(BH₃⁻)(SiH₃)(OH)–SiH₃, attacked in water by H₂O₂, as an oxidant, with 3 further water molecules", "context": "The cluster is a free molecule that stands for one site of silicon with boron, with no lattice to hold it. The etchant is met in peroxide baths. Clusters and etchants are crossed systematically, so this needn't be a workable etch, and one step's rate isn't a film's etch rate.", "cluster_smiles": "[BH3-][Si:1](O)([SiH3])[SiH3:2]", "etchant_smiles": "[OH:3][OH:4]", "numbered_atoms": "1 is the centre, 2 leaves it, and 3 or an atom like it attacks, and parts from 4. Protons on N, O, S and halogens are free to move, so the names are of the starting forms.", "total_charge": -1, "method": {"search": "A learned potential (OrbMol-v2), with a correction for the solvent that we fitted to DFT, searched at random for the complexes, intermediates and saddles, with protons passing directly or by way of the other molecules. It kept only paths on which the named etchant breaks the named bond, though a water may bind the centre too, and which leave the cluster's other bonds whole. So an attack by another of the molecules, on another bond or on a capping group may be faster. Most of that search ran on a quicker network that we taught to copy the potential, which then refined the lowest. A further search sought only a 1,2-shift, in which the oxidant's O binds one end of the bond, and the other end moves on to it as the oxidant splits. All structures are closed shells, so no path by way of radicals, or of the solid's own electrons and holes, was searched.", "structures_and_vibrations": "B3LYP-D4 in PySCF, in a C-PCM continuum of water with SMD's radii (but at least 2 Å for metals), then converged the lowest candidates, followed each saddle downhill to both its ends by relaxations in short steps, and gave the vibrations, by differences of its forces. Its basis is def2-SVP on H to F, and def2-TZVP on heavier atoms without the main groups' f functions, with diffuse functions on N, chalcogens and halogens. Every structure, vibration and energy here is from DFT or beyond. ", "energies": "Final energies are single points by PySCF, in the def2-TZVPD basis with density fitting, in SMD's continuum of water at 25 °C, with SMD18's radii for Br and I and at least 2 Å for each metal. Elements past Kr have def2's scalar-relativistic core potentials, and there is no other relativity, no spin–orbit coupling and no counterpoise correction. The second continuum is C-PCM, with 1.2 times the van der Waals radii (1.32 Å for H, and at least 2.4 Å for metals) and no surface tensions. The values in a vacuum are on the same structures. There most ions with two or more negative charges don't bind their last electrons, which only the basis holds in. CCSD(T) is a composite estimate of its basis limit in a vacuum, with ωB97M-V's solvation energy added: Hartree–Fock in quadruple zeta, MP2's correlation extrapolated from triple and quadruple zeta (both by PySCF), and Psi4's DLPNO-CCSD(T) less its local MP2 in triple zeta, with its normal cut-offs, but for a tight one on pairs and looser ones on triples. The bases are jun-cc-pV(n+d)Z for H, B to F and Al to Cl, cc-pwCVnZ for the d block, and aug-cc-pwCVnZ less its highest diffuse shell for the heavier p block, with core potentials from Cu on. The d block's outer cores and the heavier p block's d shells are correlated, and other cores are frozen. On 14 small reactions of ours, the local approximation was 0.014 eV (0.6% of their mean size) from canonical CCSD(T) on average, and at most 0.04 eV (3%), and bound every complex a little too weakly.", "charges_and_bond_orders": "Charges, Wiberg's bond orders (both in intrinsic atomic orbitals) and frontier levels are ωB97M-V's in SMD. Atoms are numbered by their lines in that point's own structure, and angles are in degrees.", "free_energies": "A free energy adds to each method's energy the zero-point and thermal terms of a rigid rotor and harmonic oscillator, with Grimme's free-rotor entropy for soft modes, at 1 mol/L. Each state is the lowest arrangement that was found for it, with no symmetry number or entropy of conformers, so values are for one bond. Changes of conformer and of hydrogen bonds, the moves of protons away from an intermediate's centre or within the reactants' and products' complexes, and a metal's uptake of water are all taken to be fast.", "barriers_and_rates": "The barrier is the largest rise in free energy along the path, from the separate reactants, their complex, or any intermediate that is reached before that rise's top. B3LYP-D4, with estimated thermal terms, judges which minima off the path are so reached. But where such a minimum seemed deep enough to raise the barrier, and its way in lay within about 30 kJ/mol of that top, ωB97M-V at 25 °C settles it for all methods. Every method's barrier is along the path that is lowest by ωB97M-V, which needn't be its own lowest. Rates are Eyring's, with no tunnelling or recrossing. The continuum is that of pure water at 25 °C at every temperature, which is a rough stand-in for a hot or concentrated bath, and its own entropy is counted in the energy. Bringing molecules together costs a gas's entropy here, so a barrier from the separate reactants probably grows too fast with temperature, by roughly 15 kJ/mol in 100 K, and these rates give no reliable activation energy."}, "known_errors": "These calculations missed their check against measurements, in every method. On 31 measured rates of molecules in water, ωB97M-V's barriers are 13 kJ/mol (17%) off on average, which is over a hundredfold in rate. It orders 49 of 53 clearly different pairs of molecules' rates rightly, but its differences are about as far off as the measured ones are large. Against 19 etch rates of Si, Ge and their compounds, each taken as one site's barrier, it's 27 kJ/mol (30%) off, and orders only 16 of 21 clear pairs rightly, so it doesn't predict selectivities. Its 22 activation energies are 30 kJ/mol (51%) too low on average. No molecule tested an oxidation, fluoride's attack on Si, or any bond of Si or Ge but Si–O, and nothing tested HfO₂, ZrO₂, a low-k film or any III–V compound but AlN. For Si–Si and Si–H bonds, ωB97M-V's barriers are 4 kJ/mol (5%) off on average against five etch rates of silicon, in baths with no oxidant. In our oxidations by peroxides, ωB97M-V is on average 14 kJ/mol (about 12% of the barrier) above CCSD(T) at 100 highest saddles whose O–O is over 1.7 Å, by up to 49, but on average level with it at 292 shorter ones. So a barrier with a long O–O is probably too high, and its choice between two mechanisms with unlike O–O lengths is unreliable. The products' complex is the lowest oxidised form that was found, which may lie further steps beyond the last saddle. In our own tests, three new searches in place of the one, with an earlier and less thorough way of following them up, moved 102 barriers by 4 kJ/mol (6%) on average, 13 of them by over 10, and by at most 26. Converging and vibrating the structures again in a triple-zeta basis on every atom moved 21 smaller cases' barriers by 1.2 kJ/mol (1.4%) on average, and by at most 4. The forces leave out the grid's response. Adding it, on a finer grid, moved 34 structures' free energies by 0.3 kJ/mol on average (0.4% of a typical barrier), and by at most 3.", "separate_reactants": {"about": "The zero of every level is the cluster alone at 1 mol/L, and the etchant together with its waters at 1 mol/L, each in the continuum.", "cluster": {"centre": "Si2", "centre's_charge": 0.69, "centre's_neighbours": [{"atoms": "Si2–Si5", "group": "SiH₃, which leaves", "length_ang": 2.366, "bond_order": 0.94, "charge": 0.3}, {"atoms": "Si2–B1", "group": "BH₃", "length_ang": 2.0, "bond_order": 1.02, "charge": -0.73, "angle_from_the_leaving_atom": 115}, {"atoms": "Si2–O3", "group": "OH", "length_ang": 1.711, "bond_order": 0.7, "charge": -0.91, "hydrogen_bonds_accepted": 0, "angle_from_the_leaving_atom": 107}, {"atoms": "Si2–Si4", "group": "SiH₃", "length_ang": 2.365, "bond_order": 0.94, "charge": 0.3, "angle_from_the_leaving_atom": 102}], "highest_filled_eV": -8.431, "lowest_empty_eV": 0.899}, "etchant_with_its_waters": {"molecules": "H₂O₂ + 3 H₂O", "highest_filled_eV": -10.452}}, "mechanism": "oxidation in one step", "lowest_path_found": [{"point": "the reactants' complex", "molecules": "BSi₃H₁₀O⁻ + H₂O₂ + 3 H₂O", "free_energy_at_25_C_kJ_per_mol": {"ωB97M-V": 16.6, "PBE0-D3(BJ)": 10.9, "r²SCAN-D4": 10.6, "LC-ωPBE-D3(BJ)": 16.2, "ωB97M-V in C-PCM": 15.3}, "energy_without_thermal_terms_by_ωB97M-V_kJ_per_mol": -39.4, "centre": "Si2", "centre's_charge": 0.66, "centre's_neighbours": [{"atoms": "Si2–Si5", "group": "SiH₃, which leaves", "length_ang": 2.367, "bond_order": 0.94, "charge": 0.29}, {"atoms": "Si2–B1", "group": "BH₃", "length_ang": 2.003, "bond_order": 1.02, "charge": -0.7, "angle_from_the_leaving_atom": 116}, {"atoms": "Si2–O3", "group": "OH", "length_ang": 1.71, "bond_order": 0.7, "charge": -0.88, "hydrogen_bonds_accepted": 1, "angle_from_the_leaving_atom": 107}, {"atoms": "Si2–Si4", "group": "SiH₃", "length_ang": 2.365, "bond_order": 0.94, "charge": 0.31, "angle_from_the_leaving_atom": 101}], "imaginary_modes_counted_as_real_per_cm": ["29i"]}, {"point": "saddle 1", "what": "Between the two ends of its descents, Si2–O6 forms, Si5–O6 forms, Si2–Si5 breaks, O6–O7 breaks, H14 moves from O3 to O9, H21 moves from O6 to O8, H23 moves from O8 to O10, H26 moves from O9 to O7 and H27 moves from O10 to O3.", "unstable_mode_per_cm": "585i", "that_mode_mostly_changes": ["O6–O7", "Si5–O6", "Si2–O6"], "free_energy_at_25_C_kJ_per_mol": {"ωB97M-V": 129.9, "PBE0-D3(BJ)": 111.3, "r²SCAN-D4": 70.8, "LC-ωPBE-D3(BJ)": 155.0, "ωB97M-V in C-PCM": 123.7}, "energy_without_thermal_terms_by_ωB97M-V_kJ_per_mol": 74.8, "centre": "Si2", "centre's_charge": 0.72, "centre's_neighbours": [{"atoms": "Si2–Si5", "group": "SiH₃(O), which leaves", "length_ang": 2.468, "bond_order": 0.73, "charge": 0.4}, {"atoms": "Si2–B1", "group": "BH₃", "length_ang": 2.003, "bond_order": 1.01, "charge": -0.74, "angle_from_the_leaving_atom": 109}, {"atoms": "Si2–O3", "group": "OH", "length_ang": 1.694, "bond_order": 0.71, "charge": -0.88, "hydrogen_bonds_accepted": 1, "angle_from_the_leaving_atom": 122}, {"atoms": "Si2–Si4", "group": "SiH₃", "length_ang": 2.373, "bond_order": 0.93, "charge": 0.32, "angle_from_the_leaving_atom": 93}, {"atoms": "Si2–O6", "group": "OH(O)(Si)", "length_ang": 2.764, "bond_order": 0.1, "charge": -0.44, "hydrogen_bonds_accepted": 0, "angle_from_the_leaving_atom": 47}], "other_changing_bonds": [{"atoms": "Si5–O6", "length_ang": 2.096, "bond_order": 0.29}, {"atoms": "O6–O7", "length_ang": 1.683, "bond_order": 0.76}]}, {"point": "the products' complex", "molecules": "BSi₃H₁₀O₂⁻ + 4 H₂O", "free_energy_at_25_C_kJ_per_mol": {"ωB97M-V": -507.9, "PBE0-D3(BJ)": -483.7, "r²SCAN-D4": -498.6, "LC-ωPBE-D3(BJ)": -497.0, "ωB97M-V in C-PCM": -512.4}, "energy_without_thermal_terms_by_ωB97M-V_kJ_per_mol": -570.5, "centre": "Si2", "centre's_charge": 1.15, "centre's_neighbours": [{"atoms": "Si2–Si5", "group": "SiH₃(O), which leaves", "length_ang": 3.089, "bond_order": 0, "charge": 1.01}, {"atoms": "Si2–B1", "group": "BH₃", "length_ang": 1.98, "bond_order": 1.0, "charge": -0.79}, {"atoms": "Si2–O3", "group": "OH", "length_ang": 1.689, "bond_order": 0.73, "charge": -0.89, "hydrogen_bonds_accepted": 1}, {"atoms": "Si2–Si4", "group": "SiH₃", "length_ang": 2.371, "bond_order": 0.92, "charge": 0.28}, {"atoms": "Si2–O6", "group": "O(Si)", "length_ang": 1.711, "bond_order": 0.64, "charge": -1.0, "hydrogen_bonds_accepted": 1}]}], "barrier": {"at_25_C_kJ_per_mol": {"ωB97M-V": 129.9, "PBE0-D3(BJ)": 111.3, "r²SCAN-D4": 70.8, "LC-ωPBE-D3(BJ)": 155.0, "ωB97M-V in C-PCM": 123.7}, "range_over_the_methods_kJ_per_mol": 84.2, "that_range_as_percent_of_ωB97M-V's_barrier": 65, "by_ωB97M-V_it_runs": "from the separate reactants to saddle 1", "its_parts_by_ωB97M-V_kJ_per_mol": {"energy_in_a_vacuum": -17.0, "the_continuum": 91.8, "zero_point_energy": 2.0, "thermal_enthalpy": -0.5, "minus_T_times_entropy": 53.6}, "the_same_rise_by_the_structures'_B3LYP-D4_kJ_per_mol": 108.1}, "rates": [{"celsius": 25, "barrier_by_ωB97M-V_kJ_per_mol": 129.9, "log10_of_the_rate_per_second_with_1_mol_per_L_of_etchant": {"ωB97M-V": -10.0, "PBE0-D3(BJ)": -6.7, "r²SCAN-D4": 0.4, "LC-ωPBE-D3(BJ)": -14.4, "ωB97M-V in C-PCM": -8.9}, "log10_of_the_dilute_rate_constant_from_the_separate_reactants_by_ωB97M-V_L_per_mol_s": -10.0}, {"celsius": 80, "barrier_by_ωB97M-V_kJ_per_mol": 140.2, "log10_of_the_rate_per_second_with_1_mol_per_L_of_etchant": {"ωB97M-V": -7.9, "PBE0-D3(BJ)": -5.1, "r²SCAN-D4": 0.9, "LC-ωPBE-D3(BJ)": -11.6, "ωB97M-V in C-PCM": -7.0}}], "another_path": {"mechanism": "oxidation in several steps", "points": ["the reactants' complex", {"point": "saddle 2", "what": "Between the two ends of its descents, Si2–O6 forms.", "unstable_mode_per_cm": "84i", "that_mode_mostly_changes": ["Si2–O6"], "free_energy_at_25_C_kJ_per_mol": {"ωB97M-V": 130.0, "PBE0-D3(BJ)": 130.5, "r²SCAN-D4": 119.2, "LC-ωPBE-D3(BJ)": 139.5, "ωB97M-V in C-PCM": 130.0}, "energy_without_thermal_terms_by_ωB97M-V_kJ_per_mol": 67.1, "centre": "Si2", "centre's_charge": 0.7, "centre's_neighbours": [{"atoms": "Si2–Si5", "group": "SiH₃, which leaves", "length_ang": 2.352, "bond_order": 0.95, "charge": 0.35}, {"atoms": "Si2–B1", "group": "BH₃", "length_ang": 2.011, "bond_order": 1.0, "charge": -0.75, "angle_from_the_leaving_atom": 123}, {"atoms": "Si2–O3", "group": "OH₂", "length_ang": 1.869, "bond_order": 0.49, "charge": -0.69, "hydrogen_bonds_accepted": 0, "angle_from_the_leaving_atom": 109}, {"atoms": "Si2–Si4", "group": "SiH₃", "length_ang": 2.419, "bond_order": 0.85, "charge": 0.22, "angle_from_the_leaving_atom": 98}, {"atoms": "Si2–O6", "group": "O(O)", "length_ang": 2.143, "bond_order": 0.28, "charge": -0.57, "hydrogen_bonds_accepted": 1, "angle_from_the_leaving_atom": 84}]}, {"point": "intermediate 1", "what": "an adduct", "molecules": "BSi₃H₁₂O₃⁻ + 3 H₂O", "free_energy_at_25_C_kJ_per_mol": {"ωB97M-V": 118.2, "PBE0-D3(BJ)": 115.0, "r²SCAN-D4": 104.0, "LC-ωPBE-D3(BJ)": 129.0, "ωB97M-V in C-PCM": 114.5}, "energy_without_thermal_terms_by_ωB97M-V_kJ_per_mol": 58.5, "centre": "Si2", "centre's_charge": 0.79, "centre's_neighbours": [{"atoms": "Si2–Si5", "group": "SiH₃, which leaves", "length_ang": 2.373, "bond_order": 0.9, "charge": 0.3}, {"atoms": "Si2–B1", "group": "BH₃", "length_ang": 2.013, "bond_order": 0.99, "charge": -0.75, "angle_from_the_leaving_atom": 127}, {"atoms": "Si2–O3", "group": "OH₂", "length_ang": 1.892, "bond_order": 0.46, "charge": -0.69, "hydrogen_bonds_accepted": 0, "angle_from_the_leaving_atom": 116}, {"atoms": "Si2–Si4", "group": "SiH₃", "length_ang": 2.498, "bond_order": 0.76, "charge": 0.14, "angle_from_the_leaving_atom": 88}, {"atoms": "Si2–O7", "group": "O(O)", "length_ang": 1.878, "bond_order": 0.45, "charge": -0.54, "hydrogen_bonds_accepted": 1, "angle_from_the_leaving_atom": 83}]}, {"point": "saddle 3", "what": "Between the two ends of its descents, Si5–O7 forms, Si2–Si5 breaks, O6–O7 breaks, H25 moves from O9 to O6 and H26 moves from O3 to O9.", "unstable_mode_per_cm": "422i", "that_mode_mostly_changes": ["O6–O7", "Si5–O7"], "free_energy_at_25_C_kJ_per_mol": {"ωB97M-V": 131.1, "PBE0-D3(BJ)": 120.1, "r²SCAN-D4": 92.4, "LC-ωPBE-D3(BJ)": 153.7, "ωB97M-V in C-PCM": 129.0}, "energy_without_thermal_terms_by_ωB97M-V_kJ_per_mol": 74.9, "centre": "Si2", "centre's_charge": 0.87, "centre's_neighbours": [{"atoms": "Si2–Si5", "group": "SiH₃, which leaves", "length_ang": 2.436, "bond_order": 0.75, "charge": 0.33}, {"atoms": "Si2–B1", "group": "BH₃", "length_ang": 2.009, "bond_order": 0.98, "charge": -0.77, "angle_from_the_leaving_atom": 127}, {"atoms": "Si2–O3", "group": "OH₂", "length_ang": 1.862, "bond_order": 0.47, "charge": -0.71, "hydrogen_bonds_accepted": 0, "angle_from_the_leaving_atom": 119}, {"atoms": "Si2–Si4", "group": "SiH₃", "length_ang": 2.461, "bond_order": 0.78, "charge": 0.18, "angle_from_the_leaving_atom": 87}, {"atoms": "Si2–O7", "group": "O(O)", "length_ang": 1.794, "bond_order": 0.54, "charge": -0.59, "hydrogen_bonds_accepted": 0, "angle_from_the_leaving_atom": 71}], "other_changing_bonds": [{"atoms": "Si5–O7", "length_ang": 2.508, "bond_order": 0.15}, {"atoms": "O6–O7", "length_ang": 1.616, "bond_order": 0.82}]}, "the products' complex"], "barrier_at_25_C_kJ_per_mol": {"ωB97M-V": 131.1, "PBE0-D3(BJ)": 130.5, "r²SCAN-D4": 119.2, "LC-ωPBE-D3(BJ)": 153.7, "ωB97M-V in C-PCM": 130.0}}, "a_third_path": {"mechanism": "oxidation in several steps", "points": ["the reactants' complex", {"point": "held point 1", "what": "No clearly lower saddle was found for this part, in which Si5–O6 forms. So B3LYP-D4 held that bond at a series of lengths, and relaxed each structure from its neighbour, starting from an arrangement that the learned potential had searched for. All of that scan lies under a minimum with the bond whole, in another arrangement, so this is that minimum, with the bond held. Any barrier between the two arrangements isn't counted.", "scan's_lengths_ang": [2.04, 2.05, 2.21, 2.37, 2.53], "scan's_B3LYP-D4_energies_above_a_minimum_with_the_bond_whole_kJ_per_mol": [-0.8, -0.8, -1.1, -1.9, -3.6], "free_energy_at_25_C_kJ_per_mol": {"ωB97M-V": 99.7, "PBE0-D3(BJ)": 93.7, "r²SCAN-D4": 84.6, "LC-ωPBE-D3(BJ)": 101.9, "ωB97M-V in C-PCM": 96.7}, "energy_without_thermal_terms_by_ωB97M-V_kJ_per_mol": 41.1, "centre": "Si2", "centre's_charge": 0.54, "centre's_neighbours": [{"atoms": "Si2–Si5", "group": "SiH₃(O), which leaves", "length_ang": 2.353, "bond_order": 0.94, "charge": 0.45}, {"atoms": "Si2–B1", "group": "BH₃", "length_ang": 2.005, "bond_order": 1.02, "charge": -0.72, "angle_from_the_leaving_atom": 118}, {"atoms": "Si2–O3", "group": "OH₂", "length_ang": 1.814, "bond_order": 0.55, "charge": -0.71, "hydrogen_bonds_accepted": 0, "angle_from_the_leaving_atom": 113}, {"atoms": "Si2–Si4", "group": "SiH₃", "length_ang": 2.358, "bond_order": 0.97, "charge": 0.35, "angle_from_the_leaving_atom": 103}], "other_changing_bonds": [{"atoms": "Si5–O6", "length_ang": 2.044, "bond_order": 0.28}]}, {"point": "intermediate 2", "what": "an intermediate with the bond whole", "molecules": "BSi₃H₁₂O₃⁻ + 3 H₂O", "free_energy_at_25_C_kJ_per_mol": {"ωB97M-V": 99.4, "PBE0-D3(BJ)": 93.4, "r²SCAN-D4": 84.3, "LC-ωPBE-D3(BJ)": 101.6, "ωB97M-V in C-PCM": 96.4}, "energy_without_thermal_terms_by_ωB97M-V_kJ_per_mol": 41.1, "centre": "Si2", "centre's_charge": 0.54, "centre's_neighbours": [{"atoms": "Si2–Si5", "group": "SiH₃(O), which leaves", "length_ang": 2.353, "bond_order": 0.94, "charge": 0.45}, {"atoms": "Si2–B1", "group": "BH₃", "length_ang": 2.005, "bond_order": 1.02, "charge": -0.72, "angle_from_the_leaving_atom": 118}, {"atoms": "Si2–O3", "group": "OH₂", "length_ang": 1.814, "bond_order": 0.55, "charge": -0.71, "hydrogen_bonds_accepted": 0, "angle_from_the_leaving_atom": 113}, {"atoms": "Si2–Si4", "group": "SiH₃", "length_ang": 2.358, "bond_order": 0.97, "charge": 0.35, "angle_from_the_leaving_atom": 103}]}, {"point": "saddle 4", "what": "Between the two ends of its descents, Si2–O6 forms, Si2–Si5 breaks, O6–O7 breaks, H14 moves from O3 to O8, H23 moves from O8 to O9 and H26 moves from O9 to O7.", "unstable_mode_per_cm": "506i", "that_mode_mostly_changes": ["O6–O7", "Si2–O6"], "free_energy_at_25_C_kJ_per_mol": {"ωB97M-V": 133.7, "PBE0-D3(BJ)": 119.1, "r²SCAN-D4": 84.8, "LC-ωPBE-D3(BJ)": 154.5, "ωB97M-V in C-PCM": 130.8}, "energy_without_thermal_terms_by_ωB97M-V_kJ_per_mol": 77.6, "centre": "Si2", "centre's_charge": 0.54, "centre's_neighbours": [{"atoms": "Si2–Si5", "group": "SiH₃(O), which leaves", "length_ang": 2.417, "bond_order": 0.76, "charge": 0.59}, {"atoms": "Si2–B1", "group": "BH₃", "length_ang": 2.006, "bond_order": 1.02, "charge": -0.71, "angle_from_the_leaving_atom": 115}, {"atoms": "Si2–O3", "group": "OH₂", "length_ang": 1.826, "bond_order": 0.53, "charge": -0.7, "hydrogen_bonds_accepted": 0, "angle_from_the_leaving_atom": 118}, {"atoms": "Si2–Si4", "group": "SiH₃", "length_ang": 2.361, "bond_order": 0.96, "charge": 0.34, "angle_from_the_leaving_atom": 101}, {"atoms": "Si2–O6", "group": "O(O)(Si)", "length_ang": 2.693, "bond_order": 0.14, "charge": -0.59, "hydrogen_bonds_accepted": 1, "angle_from_the_leaving_atom": 41}], "other_changing_bonds": [{"atoms": "O3–H14", "length_ang": 1.04, "bond_order": 0.62}, {"atoms": "O6–O7", "length_ang": 1.64, "bond_order": 0.8}, {"atoms": "O8–H14", "length_ang": 1.5, "bond_order": 0.2}], "other_imaginary_modes_counted_as_real_per_cm": ["29i"]}, "the products' complex"], "barrier_at_25_C_kJ_per_mol": {"ωB97M-V": 133.7, "PBE0-D3(BJ)": 119.1, "r²SCAN-D4": 84.8, "LC-ωPBE-D3(BJ)": 154.5, "ωB97M-V in C-PCM": 130.8}}, "net_reaction": {"about": "That bond's reaction with the neutral reagent, between separate molecules in the continuum with no explicit water, each at 1 mol/L but for water, which is pure. The path's own products may differ from these, as by taking up water. Against eight measured equilibria, ωB97M-V's net reactions are 28 kJ/mol (109%) too favourable for the four in which HF replaces a borate's OH, and 6 (47%) off on average for the rest.", "smiles": "OO + [BH3-][Si](O)([SiH3])[SiH3] >> O + [BH3-][Si](O)([SiH3])O[SiH3]", "free_energy_at_25_C_kJ_per_mol": {"ωB97M-V": -522.6, "PBE0-D3(BJ)": -493.9, "r²SCAN-D4": -508.5, "LC-ωPBE-D3(BJ)": -511.2, "CCSD(T)": -530.2, "ωB97M-V in C-PCM": -523.8}, "energy_without_thermal_terms_by_ωB97M-V_kJ_per_mol": -539.8}, "other_saddles_or_held_points": {"about": "These are the structures' own B3LYP-D4 energies, with no thermal terms, above the reactants' complex. None is on the paths above.", "list": [{"between": ["the reactants' complex", "the products' complex"], "is_a_saddle": true, "energy_kJ_per_mol": 109.6, "changing_bonds_ang": ["Si–Si 2.42", "Si–O 2.79", "Si–O 1.83", "O–O 1.65", "O–H 1.45", "O–H 1.06"]}, {"between": ["the products' complex", "an adduct"], "is_a_saddle": true, "energy_kJ_per_mol": 112.9, "changing_bonds_ang": ["Si–Si 2.42", "Si–O 1.84", "Si–O 2.61", "O–O 1.62", "O–H 1.51", "O–H 1.04"]}, {"between": ["an adduct", "a side reaction's product"], "is_a_saddle": true, "energy_kJ_per_mol": 113.3, "changing_bonds_ang": ["Si–O 1.83", "O–H 1.20", "O–H 1.22"]}, {"between": ["the products' complex", "an intermediate with the bond whole"], "is_a_saddle": true, "energy_kJ_per_mol": 113.8, "changing_bonds_ang": ["Si–Si 2.41", "Si–O 2.67", "Si–O 1.80", "O–O 1.62", "O–H 1.03", "O–H 1.52"]}, {"between": ["the reactants' complex", "an adduct"], "is_a_saddle": true, "energy_kJ_per_mol": 113.9, "changing_bonds_ang": ["Si–O 2.05", "O–H 1.42", "O–H 1.22", "O–H 1.20", "O–H 1.07"]}]}, "starts_in_the_search": 13729, "series": ["Si(SiH₃)(OH)R–SiH₃, in which what changes is the group R on the centre", "Si(BH₃⁻)(SiH₃)(OH)–SiH₃ with each etchant"], "structures_ang": {"the separate cluster": ["B 1.246 1.333 1.239", "Si 0.284 0.367 -0.224", "O 0.659 1.012 -1.764", "Si -2.073 0.405 -0.034", "Si 0.738 -1.952 -0.334", "H 2.466 1.209 1.079", "H 0.921 2.526 1.223", "H 0.902 0.811 2.307", "H 0.239 0.589 -2.528", "H -2.618 1.793 0.061", "H -2.786 -0.239 -1.179", "H -2.529 -0.309 1.197", "H 2.199 -2.247 -0.440", "H 0.256 -2.656 0.892", "H 0.095 -2.642 -1.494"], "the reactants' complex": ["B 1.761 -0.185 -2.202", "Si 0.913 -0.817 -0.501", "O -0.779 -1.011 -0.645", "Si 1.740 -2.915 0.214", "Si 1.304 0.510 1.420", "O -2.277 0.918 -1.660", "O -2.128 1.969 -0.686", "O -2.065 -1.578 1.675", "O 0.229 2.978 -1.455", "O -2.479 1.100 1.904", "H 2.970 -0.052 -1.988", "H 1.282 0.890 -2.585", "H 1.569 -1.037 -3.076", "H -1.250 -1.297 0.180", "H 3.190 -2.840 0.561", "H 1.613 -3.969 -0.838", "H 1.045 -3.452 1.423", "H 2.773 0.611 1.675", "H 0.705 -0.046 2.669", "H 0.802 1.911 1.305", "H -1.711 0.178 -1.282", "H -1.252 2.385 -0.937", "H -1.420 -1.843 2.348", "H -2.251 -0.621 1.858", "H 0.739 3.238 -0.672", "H 0.703 2.196 -1.810", "H -2.341 1.418 0.980", "H -3.386 1.360 2.126"], "saddle 1": ["B -0.343 -2.441 -1.341", "Si 0.482 -0.692 -0.819", "O -0.548 0.581 -1.254", "Si 2.568 -0.040 -1.742", "Si 1.421 -0.881 1.456", "O 0.134 0.773 1.499", "O -0.280 2.159 2.358", "O -2.302 -0.242 1.713", "O -0.224 3.132 -0.259", "O -3.180 0.185 -0.828", "H -0.646 -2.330 -2.535", "H -1.355 -2.619 -0.656", "H 0.469 -3.352 -1.175", "H -0.358 1.491 -0.916", "H 2.509 -0.015 -3.234", "H 2.954 1.338 -1.316", "H 3.696 -0.940 -1.372", "H 2.178 -2.101 0.961", "H 2.526 0.028 1.860", "H 0.733 -1.443 2.651", "H -0.796 0.371 1.554", "H 0.564 2.259 2.835", "H -2.722 -0.156 0.818", "H -3.450 -0.624 -1.288", "H 0.643 3.519 -0.454", "H -0.195 2.914 0.702", "H -2.231 0.324 -1.089", "H -2.245 -1.197 1.873"], "the products' complex": ["B 1.466 1.143 2.507", "Si 0.184 1.011 1.003", "O 0.925 1.257 -0.495", "Si -1.747 2.386 1.011", "Si -0.248 -1.981 1.638", "O -0.520 -0.544 0.877", "O -1.716 -0.982 -1.645", "O -0.775 1.372 -2.633", "O 0.433 -2.561 -2.361", "O 2.371 -0.935 -1.309", "H 1.898 2.298 2.587", "H 0.877 0.833 3.549", "H 2.394 0.353 2.291", "H 0.331 1.371 -1.280", "H -2.711 2.070 -0.085", "H -2.501 2.239 2.291", "H -1.418 3.837 0.883", "H -1.112 -2.997 0.991", "H 1.171 -2.396 1.513", "H -0.596 -1.892 3.078", "H -1.434 -0.804 -0.723", "H -1.010 -1.587 -1.978", "H -1.225 0.532 -2.352", "H 2.745 -1.328 -0.506", "H 0.611 -2.633 -3.311", "H 1.165 -1.996 -2.004", "H 1.893 -0.127 -0.994", "H -1.449 2.063 -2.542"], "saddle 2": ["B 1.738 0.069 -0.054", "Si -0.044 0.969 0.192", "O -1.584 0.131 0.839", "Si 0.236 1.967 2.377", "Si -0.649 2.922 -0.971", "O -0.776 -0.020 -1.562", "O -2.247 -0.110 -1.623", "O -0.502 -2.668 -1.029", "O -1.074 -2.262 1.553", "O 2.300 -2.976 -1.114", "H 1.793 -0.881 0.733", "H 1.944 -0.300 -1.213", "H 2.569 0.923 0.275", "H -2.183 -0.032 0.054", "H 1.344 2.978 2.387", "H -0.948 2.710 2.926", "H 0.600 1.005 3.472", "H 0.239 3.141 -2.150", "H -2.040 2.833 -1.511", "H -0.600 4.182 -0.170", "H 0.448 -2.898 -1.116", "H -2.512 0.728 -2.044", "H -0.545 -1.700 -1.268", "H -0.814 -2.540 0.626", "H -0.261 -2.320 2.078", "H -1.389 -0.806 1.231", "H 2.652 -3.030 -2.016", "H 2.304 -2.017 -0.904"], "intermediate 1": ["B 0.889 -2.264 1.491", "Si 0.550 -0.348 0.973", "O -1.231 0.111 0.532", "Si 0.020 0.516 3.256", "Si 2.148 1.396 0.769", "O 0.242 -1.703 -1.503", "O 0.775 -0.475 -0.887", "O 0.406 1.405 -2.792", "O -2.320 -0.834 -1.533", "O -2.250 1.217 -3.311", "H -0.114 -2.704 2.062", "H 1.845 -2.260 2.274", "H 1.169 -3.001 0.527", "H -1.876 0.102 1.258", "H 1.046 0.053 4.248", "H -1.285 0.027 3.827", "H -0.048 2.002 3.488", "H 1.470 2.708 0.540", "H 2.856 1.533 2.078", "H 3.216 1.302 -0.273", "H 0.502 -2.371 -0.823", "H -1.502 -1.341 -1.747", "H 0.666 2.253 -2.403", "H 0.543 0.733 -2.070", "H -2.370 -0.121 -2.222", "H -1.713 -0.245 -0.330", "H -1.273 1.350 -3.191", "H -2.360 0.959 -4.238"], "saddle 3": ["B 1.539 -1.162 0.538", "Si 0.759 0.579 -0.092", "O -1.086 0.522 -0.338", "Si 0.328 1.780 2.012", "Si 1.975 2.555 -0.835", "O 0.525 -0.843 -2.647", "O 0.980 0.498 -1.870", "O -1.058 -3.048 1.105", "O -2.012 -0.150 -2.688", "O -2.538 -0.782 1.361", "H 1.039 -1.501 1.617", "H 2.758 -1.029 0.684", "H 1.326 -2.046 -0.310", "H -1.655 0.062 0.371", "H 1.570 1.809 2.853", "H -0.707 1.145 2.899", "H -0.098 3.219 1.937", "H 1.014 3.605 -1.288", "H 2.645 3.139 0.372", "H 3.048 2.493 -1.872", "H 0.771 -1.497 -1.961", "H -2.637 -0.888 -2.622", "H -1.222 -3.471 0.248", "H -0.189 -2.601 1.003", "H -1.118 -0.565 -2.836", "H -1.483 0.286 -1.239", "H -2.408 -0.454 2.265", "H -2.068 -1.656 1.330"], "held point 1": ["B -2.152 1.277 -1.220", "Si -0.220 0.818 -0.942", "O -0.065 -0.971 -1.201", "Si 1.284 1.544 -2.607", "Si 0.812 1.546 1.043", "O 0.925 -0.371 1.741", "O 1.548 -0.435 3.057", "O -1.998 -2.350 -0.300", "O -1.424 -1.554 2.182", "O 1.997 -1.940 -0.040", "H -2.811 0.775 -0.304", "H -2.260 2.506 -1.204", "H -2.507 0.824 -2.313", "H -0.871 -1.542 -0.887", "H 0.847 1.107 -3.966", "H 2.669 1.018 -2.422", "H 1.391 3.030 -2.651", "H 0.059 1.815 2.310", "H 0.663 2.998 0.484", "H 2.299 1.601 1.184", "H 0.790 -1.415 -0.848", "H 0.958 0.120 3.600", "H -1.884 -2.110 0.664", "H -2.845 -1.960 -0.567", "H -1.243 -2.270 2.808", "H -0.538 -1.115 2.018", "H 1.742 -1.369 0.751", "H 2.834 -1.578 -0.370"], "intermediate 2": ["B -2.152 1.277 -1.220", "Si -0.220 0.818 -0.942", "O -0.065 -0.971 -1.201", "Si 1.284 1.544 -2.607", "Si 0.812 1.546 1.043", "O 0.925 -0.371 1.741", "O 1.548 -0.435 3.057", "O -1.998 -2.350 -0.300", "O -1.424 -1.554 2.182", "O 1.997 -1.940 -0.040", "H -2.811 0.775 -0.304", "H -2.260 2.506 -1.204", "H -2.507 0.824 -2.313", "H -0.871 -1.542 -0.887", "H 0.847 1.107 -3.966", "H 2.669 1.018 -2.422", "H 1.391 3.030 -2.651", "H 0.059 1.815 2.310", "H 0.663 2.998 0.484", "H 2.299 1.601 1.184", "H 0.790 -1.415 -0.848", "H 0.958 0.120 3.600", "H -1.884 -2.110 0.664", "H -2.845 -1.960 -0.567", "H -1.243 -2.270 2.808", "H -0.538 -1.115 2.018", "H 1.742 -1.369 0.751", "H 2.834 -1.578 -0.370"], "saddle 4": ["B -2.219 1.431 -1.165", "Si -0.282 0.960 -0.946", "O -0.159 -0.812 -1.368", "Si 1.274 1.797 -2.513", "Si 0.713 1.689 1.132", "O 0.575 -0.085 1.383", "O 0.947 -0.784 2.819", "O -1.883 -2.245 -0.177", "O -0.483 -2.965 2.007", "O 2.019 -1.641 -0.244", "H -2.858 0.723 -0.380", "H -2.373 2.624 -0.898", "H -2.546 1.194 -2.332", "H -0.889 -1.400 -0.918", "H 1.177 3.277 -2.653", "H 1.037 1.221 -3.870", "H 2.692 1.488 -2.165", "H -0.058 2.056 2.367", "H 0.547 3.081 0.434", "H 2.188 1.816 1.364", "H 0.728 -1.225 -1.097", "H 0.367 -0.261 3.400", "H -1.425 -2.506 0.671", "H -2.614 -1.665 0.090", "H -1.002 -3.301 2.753", "H 0.027 -2.194 2.369", "H 1.664 -1.062 0.484", "H 2.834 -1.211 -0.547"]}, "run_times": ["search by a learned potential (OrbMol-v2) plus a model of solvation, 3 runs (28 atoms): 344 to 642 s each on 32 vCPUs (AMD EPYC, Intel Xeon).", "convergence of saddles, with the descents to their ends, by B3LYP-D4 in C-PCM water, in PySCF, 9 runs (28 atoms): 520 to 1,461 s each on 8 vCPUs (AMD EPYC, Intel Xeon).", "relaxation of the lowest candidates by B3LYP-D4 in C-PCM water, in PySCF, 4 runs (28 atoms): 461 to 809 s each on 8 vCPUs (AMD EPYC, Intel Xeon).", "vibrations by B3LYP-D4 in C-PCM water, in PySCF, 11 runs (15 to 28 atoms): 143 to 1,560 s each on 16 vCPUs (AMD EPYC, Intel Xeon).", "def2-TZVPD single points in PySCF, in four functionals in SMD water, and in ωB97M-V also in C-PCM and a vacuum, 18 runs (3 to 28 atoms): 18 to 1,504 s each on 4 vCPUs (AMD EPYC, Intel Xeon).", "search by a learned potential (OrbMol-v2) plus a model of solvation, 5 runs (13 to 28 atoms): 21 to 816 s each on 16 vCPUs (AMD EPYC, Intel Xeon).", "relaxed scan of a bond by B3LYP-D4 in C-PCM water, in PySCF (28 atoms): 214 s on 8 vCPUs (AMD EPYC).", "relaxation of the lowest candidates by B3LYP-D4 in C-PCM water, in PySCF, 5 runs (3 to 16 atoms): 17 to 211 s each on 4 vCPUs (AMD EPYC).", "vibrations by B3LYP-D4 in C-PCM water, in PySCF, 3 runs (3 to 13 atoms): 7 to 184 s each on 4 vCPUs (AMD EPYC, Intel Xeon).", "search by a learned potential (OrbMol-v2) plus a model of solvation, 2 runs (3 to 4 atoms): 10 to 60 s each on 4 vCPUs (AMD EPYC)."]}